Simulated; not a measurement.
{"title": "On Ir(111) with an adatom, one Ir atom takes 2 Cl and then 2 CO", "sort": "ligands on a metal's adatom", "process": "A model of a step in thermal atomic layer etching. Materials and reagents are varied systematically, so this pair needn't be a known or workable etch.", "surface": "Ir(111) with an adatom. The reacting atom is the added Ir. It starts with 3 Ir as neighbours.", "notation": "Each energy is that of its equation's right side less the left, so it's negative where energy is released. What isn't in square brackets is a gas.", "series": [{"series": "On metals with an adatom, a metal atom takes 2 Cl and then 2 CO", "what_changes": "the surface", "here": "Ir(111) with an adatom"}, {"series": "On a face-centred cubic metal's (111) face with an adatom, a metal atom takes 2 Cl and then 2 CO", "what_changes": "the metal", "here": "Ir"}, {"series": "On Ir(111) with an adatom, one Ir atom takes 2 Cl and then one CO after another", "what_changes": "their number", "here": 2}], "method": {"slab": "The slab was cut from the crystal at r²SCAN+rVV10's lattice, with 3 atomic layers, of which the lowest is held at the bulk's places. One further atom sits where the crystal would go on. For this record DFT relaxed all but the 25 held atoms of the slab's 76 (Ir₇₆), in a periodic cell of 13.55 by 13.55 Å at 60° (1.59 nm²) that is 25 Å high.", "dft": "Plane-wave PAW DFT in our DFT code, with a cutoff of 570 eV (around which the plane waves fade out), a 3×3 mesh of k-points centred on Γ, Gaussian smearing of 0.1 eV and a dipole correction. Each gas is one molecule in a box, at the same cutoff. Structures were converged on r²SCAN+rVV10's own forces, to 0.03 eV/Å unless a doubt says otherwise, by our optimiser, in which a learned potential only chooses the next point. Each energy is then a single point with a search for lower electronic states, magnetic ones included. The values in rev-vdW-DF2 and RPBE are such single points on r²SCAN+rVV10's structures, and not those methods' own minima or saddles. RPBE has no dispersion term, so can put a state that dispersion binds, as it does a large adsorbed molecule, far too high.", "search": "Each changed surface was searched with the potential PET-MAD-S 1.6, learned from r²SCAN without spin, with D3(BJ) added, in 144 to 192 relaxations from random starts, short hot dynamics and ligands placed anew. The lowest forms were then annealed and ranked again by a second learned potential, for further starts. Only forms in which every ligand is whole and bonded to the reacting atom, and no other metal atom has moved by over 1.6 Å, were counted. Each ligand also had to be no more than 0.3 Å further from the adatom than from the terrace. More starts were then made from these states' forms and their relatives' (with other ligands, or more or fewer, on this slab or a like one), and most were first relaxed and ranked with a second learned potential. Such a start led DFT to the given form of [the surface with 2 Cl and 2 CO on its Ir atom]. This record's counts and times leave out that ranking, and the starts that weren't kept. Molecules' shapes and spins were searched with the learned potential OrbMol-v2. DFT relaxed the lowest one or few of each, and its own lowest is given. A lower form may exist.", "crystal": "The bulk crystal is Ir in the space group Fm-3m, relaxed in r²SCAN+rVV10, with a 21×21×21 mesh of k-points."}, "known_errors": ["This sort of step hasn't been checked against measurements on surfaces.", "A search with twice the effort and another seed led DFT to a form of one of the changed surfaces over 0.1 eV lower in 11 of 46 repeated cases (by up to 1.33 eV). Those repeats were made without any deeper search. On halides, slabs with 1.5 to 2.1 times the atoms changed 12 cases' energies by 0.076 eV on average (2.1% of their mean size), and by at most 0.22. VASP, on the same structures and where it found the same total moments, changed 26 cases' energies by 0.035 eV on average (1.3% of their mean size), and by at most 0.18. A finer k-mesh changed 24 cases' energies by 0.007 eV on average (0.2% of their mean size), and by at most 0.08.", "Molecules and crystals passed our check of the changes between like cases, against measured or tabulated enthalpies, which include the vibrations that these energies lack. r²SCAN+rVV10's mean errors, with their shares of the enthalpies' mean size, were 0.17 eV (5%) for 19 sublimations of halides, 0.10 eV (9%) for 13 gaseous dimers and adducts, 0.31 eV (33%) for 9 gas reactions that each exchange two to four F for Cl (half of it from InF₃ alone) and 0.33 eV (35%) for 4 reactions that form gaseous acetylacetonates. In the first two groups its values mostly lie above the enthalpies. On r²SCAN+rVV10's structures the four shares were 4, 8, 50 and 52% in HSE06-D3(BJ); 11, 10, 39 and 46% in rev-vdW-DF2; 43, 42, 41 and 53% in RPBE; 4, 5, 35 and 24% in ωB97M-V.", "No carbonyl was checked against measurements, and these methods may all bind CO far too strongly. The hybrids bind two CO to gaseous CoCl₂, NiCl₂ and CuCl 24 to 59% more weakly than r²SCAN+rVV10 does.", "Energies are electronic ones, extrapolated to no smearing, with no zero-point, thermal or entropy terms and no spin–orbit coupling. They hold for this slab and coverage, and the slab's size wasn't varied for this case.", "These are differences between minima. No barrier was calculated, nor any decomposition of the ligands, and each gas is the one written molecule, though some would condense or form larger ones."], "doubts": ["Some of these results are doubtful; see the notes after them."], "values": [{"quantity": "energy to take up the last ligand", "definition": "[the surface with 2 Cl and 1 CO on its Ir atom] + CO → [the surface with 2 Cl and 2 CO on its Ir atom]", "eV": {"r²SCAN+rVV10": -1.91, "rev-vdW-DF2": -1.67}}, {"quantity": "energy for the atom to leave with its ligands", "definition": "[the surface with 2 Cl and 2 CO on its Ir atom] → [the surface without its Ir atom] + IrCl₂(CO)₂", "eV": {"r²SCAN+rVV10": 4.58, "rev-vdW-DF2": 4.04, "RPBE": 1.98}, "agreement": "The 2 methods with dispersion agree on the sign, and span 0.54 eV, or 12% of r²SCAN+rVV10's value. RPBE, without dispersion, has the same sign as r²SCAN+rVV10."}, {"quantity": "energy of the whole removal from this site", "definition": "[the starting surface] + 2 HCl + 2 CO → [the surface without its Ir atom] + IrCl₂(CO)₂ + H₂", "eV": {"r²SCAN+rVV10": -2.58, "rev-vdW-DF2": -2.37, "RPBE": -2.34}, "agreement": "The 2 methods with dispersion agree on the sign, and span 0.21 eV, or 8% of r²SCAN+rVV10's value. RPBE, without dispersion, has the same sign as r²SCAN+rVV10."}, {"quantity": "energy of the whole removal from the bulk crystal", "definition": "[one Ir atom's share of the bulk crystal] + 2 HCl + 2 CO → IrCl₂(CO)₂ + H₂", "eV": {"r²SCAN+rVV10": -0.45, "rev-vdW-DF2": -0.38, "RPBE": -0.55}, "agreement": "The 2 methods with dispersion agree on the sign, and span 0.07 eV, or 16% of r²SCAN+rVV10's value. RPBE, without dispersion, has the same sign as r²SCAN+rVV10."}], "notes": ["In the search for the surface with 2 Cl and 1 CO on its Ir atom, the learned potential met a form 0.23 eV below its own lowest, in which a ligand was no longer bonded to the reacting atom, and which DFT didn't calculate. That form was passed over, so the state may be metastable.", "In the search for the surface with 2 Cl and 2 CO on its Ir atom, the learned potential met a form 0.47 eV below the given one, in which a ligand was no longer bonded to the reacting atom, and which DFT didn't calculate. That form was passed over, so the state may be metastable.", "In rev-vdW-DF2 the atoms' moments differ much from r²SCAN+rVV10's in the starting surface.", "In RPBE the atoms' moments differ much from r²SCAN+rVV10's in the starting surface."], "states": {"about": "All of these are r²SCAN+rVV10's, unless a key names another method. An atom's number is its place in the cell, and a bonded neighbour is any atom within about 1.3 times the sum of the covalent radii. Atoms' moments are Hirshfeld's. Where a molecule has no bound empty level, its LUMO is a state of its box. A d band's centre is taken from 10 eV below the Fermi level to 5 eV above. The dipole is the whole cell's, and is positive where its positive end is on top. Numbers differ from state to state. Positions are those of the reacting atom, its ligands and their bonded neighbours, or of the atoms around a vacancy, with the vacuum along +z.", "each": [{"state": "the starting surface", "formula": "Ir₇₆", "bonded_neighbours_Å": {"Ir76": "Ir64 2.47, Ir63 2.47, Ir68 2.47"}, "bonds_that_tie_it_to_the_surface_Å": {"Ir76": [2.47, 2.47, 2.47]}, "bader_charges_e": {"Ir76": -0.07}, "moments_muB": {"cell": 1.5}, "work_function_eV": 5.13, "d_band_centres_from_the_fermi_level_eV": {"Ir76": -1.83}, "dipole_e_Å": 0.3, "positions_Å": "Ir63 8.08 4.66 10.39; Ir64 10.90 4.66 10.39; Ir68 9.49 7.10 10.39; Ir76 9.49 5.48 12.26"}, {"state": "the surface with 2 Cl and 1 CO on its Ir atom", "formula": "Ir₇₆COCl₂", "other_starts_relaxed_by_dft_lie_higher_by_eV": [0.23, 0.25], "bonded_neighbours_Å": {"Ir76": "C78 1.98, Cl77 2.26, Cl80 2.45, Ir67 2.54, Ir68 2.54, Ir63 2.70"}, "bonds_that_tie_it_to_the_surface_Å": {"Ir76": [2.54, 2.54, 2.7]}, "ligands'_bonds_to_metal_atoms_Å": ["Cl: Cl77–Ir76 2.26", "CO: C78–Ir63 2.04, C78–Ir76 1.98", "Cl: Cl80–Ir72 2.37, Cl80–Ir76 2.45"], "rise_from_its_starting_place_Å": 0.15, "bader_charges_e": {"Ir76": 0.52, "Cl77": -0.4, "C78": 0.9, "Cl80": -0.38, "sum over the ligands": -1.01}, "work_function_eV": 5.93, "d_band_centres_from_the_fermi_level_eV": {"Ir76": -2.21}, "dipole_e_Å": -0.4}, {"state": "the surface with 2 Cl and 2 CO on its Ir atom", "formula": "Ir₇₆C₂O₂Cl₂", "other_starts_relaxed_by_dft_lie_higher_by_eV": [0.05, 0.05, 0.07, 0.27], "bonded_neighbours_Å": {"Ir76": "C81 2.04, C79 2.04, Cl78 2.48, Cl77 2.48, Ir64 2.54, Ir63 2.69, Ir68 2.69"}, "bonds_that_tie_it_to_the_surface_Å": {"Ir76": [2.54, 2.69, 2.69]}, "ligands'_bonds_to_metal_atoms_Å": ["Cl: Cl77–Ir59 2.53, Cl77–Ir76 2.48", "Cl: Cl78–Ir69 2.53, Cl78–Ir76 2.48", "CO: C79–Ir68 1.96, C79–Ir76 2.04", "CO: C81–Ir63 1.96, C81–Ir76 2.04"], "rise_from_its_starting_place_Å": 0.18, "bader_charges_e": {"Ir76": 0.52, "Cl77": -0.42, "Cl78": -0.42, "C79": 0.89, "C81": 0.89, "sum over the ligands": -1.35}, "work_function_eV": 5.69, "d_band_centres_from_the_fermi_level_eV": {"Ir76": -2.36}, "dipole_e_Å": -0.18, "positions_Å": "Ir59 9.49 2.33 10.38; Ir63 8.04 4.67 10.50; Ir64 10.86 4.69 10.22; Ir68 9.46 7.13 10.50; Ir69 12.21 7.05 10.38; Ir76 9.79 5.30 12.44; Cl77 10.09 2.87 12.78; Cl78 12.05 6.26 12.78; C79 9.26 7.27 12.45; O80 8.97 7.96 13.35; C81 7.82 4.78 12.45; O82 7.08 4.68 13.35"}, {"state": "CO", "formula": "CO", "bader_charges_e": {"C1": 1.21}}, {"state": "the surface without its Ir atom", "formula": "Ir₇₅", "work_function_eV": 5.44, "dipole_e_Å": 0.0}, {"state": "IrCl₂(CO)₂", "formula": "IrC₂O₂Cl₂", "other_starts_relaxed_by_dft_lie_higher_by_eV": [0.13], "bonded_neighbours_Å": {"Ir1": "C4 1.86, C6 1.86, Cl3 2.28, Cl2 2.28"}, "bader_charges_e": {"Ir1": 0.93, "Cl2": -0.42, "Cl3": -0.42, "C4": 1.09, "C6": 1.09}, "moments_muB": {"molecule": 1.0, "Ir1": 0.59, "Cl2": 0.19, "Cl3": 0.19}, "homo_lumo_gap_eV": {"r²SCAN+rVV10": 1.16}, "positions_Å": "Ir1 8.84 7.77 8.20; Cl2 8.72 6.98 6.07; Cl3 10.44 6.30 8.91; C4 7.16 8.54 8.02; O5 6.10 8.94 7.96; C6 9.28 8.93 9.59; O7 9.59 9.69 10.38"}, {"state": "HCl", "formula": "HCl", "bonded_neighbours_Å": {"H1": "Cl2 1.28"}, "bader_charges_e": {"H1": 0.29, "Cl2": -0.29}}, {"state": "H₂", "formula": "H₂", "bonded_neighbours_Å": {"H1": "H2 0.74"}, "bader_charges_e": {"H1": 0.0, "H2": 0.0}}]}, "notes_on_the_results": {"doubts": ["The relaxation of IrCl₂(CO)₂ ran out of steps, with a largest force of 0.07 eV/Å."]}, "run_times": ["r²SCAN+rVV10 relaxation in our DFT code, with the learned potential PET-MAD choosing the steps, 10 runs (76 to 82 atoms): 528 to 1,640 s each on 32 vCPUs (AMD EPYC, AMD EPYC 9755, Intel Xeon).", "r²SCAN+rVV10 single point in our DFT code, with a search for lower electronic states, 10 runs (76 to 82 atoms): 739 to 1,987 s each on 32 vCPUs (AMD EPYC, AMD EPYC 9755, Intel Xeon).", "rev-vdW-DF2 single point in our DFT code, with a search for lower electronic states (76 atoms): 478 s on 32 vCPUs (AMD EPYC).", "RPBE single point in our DFT code, with a search for lower electronic states (76 atoms): 606 s on 32 vCPUs (Intel Xeon).", "search for low forms with the learned potential PET-MAD and D3(BJ), 5 runs (75 to 82 atoms): 681 to 2,042 s each on 16 vCPUs (AMD EPYC, Intel Xeon).", "anneals by molecular dynamics, and relaxations with a learned potential, and not DFT, 3 runs (75 to 82 atoms): 46 to 125 s each on one shared H100.", "rev-vdW-DF2 single point in our DFT code, with a search for lower electronic states, 3 runs (75 to 82 atoms): 923 to 1,949 s each on 16 vCPUs (AMD EPYC, AMD EPYC 9755).", "RPBE single point in our DFT code, with a search for lower electronic states, 3 runs (75 to 82 atoms): 680 to 1,413 s each on 16 vCPUs (AMD EPYC, AMD EPYC 9755).", "search for a molecule's low forms with the learned potential OrbMol-v2, 4 runs (2 to 7 atoms): 7 to 26 s each on 8 vCPUs (AMD EPYC, Intel Xeon).", "r²SCAN+rVV10 relaxation of a molecule in our DFT code, with the learned potential OrbMol-v2 choosing the steps, 6 runs (2 to 7 atoms): 10 to 342 s each on 16 vCPUs (AMD EPYC).", "r²SCAN+rVV10 single point of a molecule in our DFT code, with a search for lower electronic states, 3 runs (2 atoms): 36 to 37 s each on 8 vCPUs (AMD EPYC).", "rev-vdW-DF2 single point of a molecule in our DFT code, with a search for lower electronic states, 3 runs (2 atoms): 16 to 21 s each on 8 vCPUs (AMD EPYC).", "RPBE single point of a molecule in our DFT code, with a search for lower electronic states, 3 runs (2 atoms): 8 to 11 s each on 8 vCPUs (AMD EPYC).", "r²SCAN+rVV10 relaxation in our DFT code, with the learned potential PET-MAD choosing the steps (75 atoms): 229 s on 16 vCPUs (AMD EPYC).", "r²SCAN+rVV10 single point in our DFT code, with a search for lower electronic states (75 atoms): 2,100 s on 16 vCPUs (AMD EPYC).", "r²SCAN+rVV10 single point of a molecule in our DFT code, with a search for lower electronic states, 2 runs (7 atoms): 66 to 108 s each on 16 vCPUs (AMD EPYC, Intel Xeon).", "rev-vdW-DF2 single point of a molecule in our DFT code, with a search for lower electronic states (7 atoms): 45 s on 16 vCPUs (AMD EPYC).", "RPBE single point of a molecule in our DFT code, with a search for lower electronic states (7 atoms): 30 s on 16 vCPUs (AMD EPYC).", "r²SCAN+rVV10 single point of the bulk crystal in our DFT code, with a search for lower electronic states (1 atoms): 9 s on 16 vCPUs (AMD EPYC).", "rev-vdW-DF2 single point of the bulk crystal in our DFT code, with a search for lower electronic states (1 atoms): 8 s on 16 vCPUs (AMD EPYC).", "RPBE single point of the bulk crystal in our DFT code, with a search for lower electronic states (1 atoms): 6 s on 16 vCPUs (AMD EPYC)."]}